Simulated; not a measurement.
{"formula": "CaTa4O11", "space_group": "P6_322", "property": "surface energy and band edges", "of": {"face": "(1 1 -2 0)", "termination": "2 O, with half a plane of O at 0.82 Å, 2 Ta at 1.23 Å, 2 O at 1.33 Å, Ta at 1.47 Å and 2 O at 1.77 Å beneath it as cut"}, "method": {"name": "r²SCAN on a slab, with HSE06 for the band edges that are marked so", "program": "dft", "known_error": "In our tests on ten faces, ionisation energies were on average 0.4 eV off in HSE06 and 0.8 in r²SCAN, and up to 1.1 and 1.7 too low (MgO), and seven faces' affinities 0.3 and 0.4 eV off on average, and up to 0.9 and 1.2; the surface energy is untested."}, "notes": ["The band edges are the crystal's own, and leave out the face's states in the gap.", "The cut isn't flat, but goes round some atoms.", "The cut breaks 10.6 Ta–O (1.98 to 2.46 Å) and 3.0 Ca–O (2.46 Å) bonds per nm², for the two new faces together.", "The slab is bare and stoichiometric. A learned potential (PET-OMat) chose its cut and starting positions, from which r²SCAN relaxed it, with its middle held. A reconstruction may have been missed.", "The remaining notes are on the crystal's structure and ground state.", "In a wide-gap oxide of Ti, V, Nb, Ta, Mo or W, the gap in r²SCAN is typically 0 to 15% below the measured edge of absorption, by our tests.", "With spin–orbit coupling a gap in r²SCAN is usually too narrow, so it needn't be nearer the real one than the gap without."], "values": {"surface_energy_J_per_m2": 1.09, "ionisation_energy_eV": 8.14, "electron_affinity_eV": 4.05, "ionisation_energy_hse06_eV": 8.91, "electron_affinity_hse06_eV": 3.77, "gap_at_face_eV": 3.27, "filled_surface_states_above_valence_top_eV": 0.82, "tensile_surface_stress_averaged_over_directions_N_per_m": 4.4, "outer_atoms_move_out_from_slab_middle_A": {"O": -0.06}}, "structure": {"cell": {"a": 6.221, "c": 12.287}, "sites": [["Ca", "2c", "1/3", "2/3", 0.25], ["Ta", "2d", "1/3", "2/3", 0.75], ["Ta", "6g", 0.6415, 0, 0], ["O", "4f", "1/3", "2/3", 0.034], ["O", "6g", 0.2457, 0, 0], ["O", "12i", 0.0545, 0.4343, 0.6557]], "relaxed_in": "r²SCAN", "starting_structure": "a measured one from the Crystallography Open Database", "slab": {"atoms": 192, "thickness_A": 18.7, "surface_cell": {"a": 10.78, "b": 12.29, "gamma": 90.0}}}, "ground_state": {"method": "r²SCAN", "program": "dft", "energy_above_hull_meV_per_atom": 0, "magnetic_order": "none"}, "notes_on_the_results": {"notes": ["The values leave out spin–orbit coupling, which takes the crystal's gap from 4.09 to 3.88 eV, and can move both band edges."]}, "run_times": {"this_property": ["The learned potential PET-OMat, first guess at the structure, which DFT may not use (32 atoms): 13 s on 4 vCPUs (Intel Xeon).", "The learned potential PET-OMat, screening and relaxations of candidate slabs, 4 runs: from 3.1 min (at most 128 atoms, 1 face) to 12 min (at most 128 atoms, 9 faces) on 16 vCPUs, summing to 30 min.", "r²SCAN relaxation in a fixed cell, 6 runs (cell with vacuum): from 1.9 min (64 atoms, 6 k-points, 5 steps) to 49 min (192 atoms, 4 k-points, 7 steps) on 16 vCPUs, summing to 2.1 h.", "r²SCAN single point, 7 runs (cell with vacuum): from 61 s (64 atoms, 8 k-points) to 16 min (160 atoms, 8 k-points) on 16 vCPUs, summing to 33 min.", "r²SCAN single point, 4 runs: from 28 s (32 atoms, 32 k-points) to 2.7 min (32 atoms, 48 k-points) on 4 vCPUs (Intel Xeon), summing to 6.9 min.", "r²SCAN single point with band energies, 3 runs (cell with vacuum): from 7.8 min (96 atoms, 8 k-points, bands at 14 k-points) to 44 min (160 atoms, 8 k-points, bands at 14 k-points) on 16 vCPUs, summing to 77 min.", "r²SCAN single point with band energies, 2 runs (32 atoms, bands at 1 k-point): 20 s (18 k-points) and 23 s (32 k-points) on 4 vCPUs (Intel Xeon).", "HSE06 single point with band energies (32 atoms, 18 k-points, bands at 2 k-points): 62 s on 16 vCPUs (AMD EPYC).", "HSE06 single point (128 atoms, 2 k-points, cell with vacuum): 28 min on 32 vCPUs (AMD EPYC).", "HSE06 single point (64 atoms, 2 k-points, cell with vacuum): 11 min on 16 vCPUs (Intel Xeon).", "Together these used 89 vCPU-hours.", "These runs were for 3 cuts of its faces together."]}}